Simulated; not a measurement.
{"formula": "RbBeUS4", "space_group": "P2_1/m", "property": "band gap", "method": {"name": "HSE06, without phonons or spin–orbit coupling", "program": "dft", "known_error": "We have no test on such magnets, and in our tests on four magnetic dioxides of actinides HSE06 missed the measured gap by 0.3 eV on average."}, "notes": ["Whether the gap is direct is judged in the zone of the magnetic cell, which is twice as large as the crystal's primitive cell and folds its bands.", "HSE06 with spin–orbit coupling isn't set up here for magnets.", "Spin–orbit coupling, which is left out, splits a partly filled f shell, and may change this gap markedly.", "The remaining notes are on the crystal's structure and ground state.", "A partly filled 5f shell has several states in r²SCAN, and a calculation can end in one that is up to 0.1 eV per atom above the lowest, with another gap and another ranking of the magnetic orders.", "The ground state's moments on uranium are the spins alone, without the orbital moments that spin–orbit coupling brings. The real moments on uranium, and their order, may be quite different, or they may vanish.", "r²SCAN puts the filled 5f levels of uranium too high and the empty ones too low, so the real gap may be much wider than r²SCAN's.", "The ground state's two gaps alone don't show whether spin–orbit coupling has inverted the bands.", "r²SCAN can choose the wrong magnetic order, or give one to a crystal that really has none."], "structure": {"cell": {"a": 6.161, "b": 6.333, "c": 8.993, "beta": 109.42}, "sites": [["Rb", "2e", 0.2472, 0.25, 0.4462], ["Be", "2e", 0.719, 0.25, 0.8395], ["U", "2e", 0.258, 0.25, 0.9458], ["S", "2e", 0.912, 0.25, 0.6881], ["S", "2e", 0.9382, 0.25, 0.0736], ["S", "4f", 0.4879, 0.503, 0.8049]], "relaxed_in": "r²SCAN", "starting_structure": "a calculated one from the Alexandria database"}, "values": {"band_gap_eV": 1.01, "gap_type": "direct", "least_direct_gap_eV": 1.01, "band_gap_with_spin_orbit_eV": null}, "ground_state": {"method": "r²SCAN", "program": "dft", "energy_above_hull_meV_per_atom": 75, "band_gap_eV": 0.2, "band_gap_with_spin_orbit_eV": 0.21, "magnetic_order": "antiferromagnetic"}, "run_times": {"this_property": ["HSE06 single point with band energies, 2 runs (28 atoms, 12 k-points, bands at 9 k-points, spin-polarised): 17 to 20 min each on 32 vCPUs (Intel Xeon).", "PBEsol+U single point, 2 runs (28 atoms, 6 k-points, spin-polarised): 21 s to 8.0 min each on 4 vCPUs (Intel Xeon).", "PBEsol+U search for the lowest filling of the orbitals (28 atoms, 6 k-points, spin-polarised, light settings): 8.2 min on 4 vCPUs (Intel Xeon).", "Together these used 21 vCPU-hours."]}}